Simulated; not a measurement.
{"formula": "Y4Ta2In3C3", "space_group": "C2/c", "property": "orbital make-up of the electronic states", "method": {"name": "r²SCAN, with Löwdin's projections of the states", "program": "our DFT code", "known_error": "In our tests on 61 crystals, our DFT code and VASP agreed within 0.05 eV on a centre and 1 point on a share nine times in ten, but another choice of orbitals often changes a share by 10 to 60% of itself, and typically moves a centre by 0.1 eV, or by 0.3 for an early metal's d and 0.7 for a metal's p."}, "notes": ["Our DFT code projects the states on free atoms' orbitals, made orthogonal by Löwdin's method, and our own script averages over energy, so counts and shares are approximate.", "A shell's centre is the mean energy of the middle 80% of its filled states, over all its element's atoms, and its marks are the means around their 10% and 90% points. Its count includes its share of the bonds, so a formally empty shell has one too.", "Energies are from the Fermi level, and states are counted down to −17 eV. A shell may have gaps between its marks, so its centre is a mean and needn't be a level. Weight in a distant band can pull a mark far out, and the centre too.", "Densities of states are of both spins, and are converged to about 5%, except beside narrow peaks and in dips. Those at the Fermi level are averaged over about 0.1 eV, so beside a steep edge they take in its tail.", "The rest of the states lies in shells that aren't named, such as most elements' outer s, or in no orbital, as between the atoms. Most metals' empty p shells aren't projected on, so their neighbours' counts and shares take in part of that weight.", "The d shell of Y is wide enough to take in part of the neighbours' states, so its weight in the filled states and at the Fermi level can be too high.", "These states are calculated without spin–orbit coupling, which would split In 5p and Ta 5d."], "values": {"filled_shells": {"Y 4d": {"electrons_per_atom": 2.0, "centre_eV": null, "lower_mark_eV": null, "upper_mark_eV": -0.4}, "Ta 5d": {"electrons_per_atom": 3.7, "centre_eV": -2.73, "lower_mark_eV": null, "upper_mark_eV": -0.6}, "In 5s": {"electrons_per_atom": 1.2, "centre_eV": -5.42, "lower_mark_eV": -7.9, "upper_mark_eV": -2.3}, "In 5p": {"electrons_per_atom": 2.2, "centre_eV": -2.26, "lower_mark_eV": null, "upper_mark_eV": -0.6}, "C 2p": {"electrons_per_atom": 3.3, "centre_eV": -3.09, "lower_mark_eV": -4.4, "upper_mark_eV": -1.8}}, "states_at_the_fermi_level_per_eV_per_atom": 0.35, "mean_states_per_eV_per_atom_in_ranges_from_the_fermi_level": {"−1.5 to 0 eV": 0.51, "−0.3 to 0 eV": 0.32, "0 to 0.3 eV": 0.42, "0 to 1.5 eV": 0.38}, "shares_at_the_fermi_level_percent": {"Y 4d": 42, "Ta 5d": 27, "In 5p": 17, "C 2p": 7, "In 5s": 3, "the rest": 4}, "states_at_the_fermi_level_per_eV_per_atom_of_its_element": {"Y 4d": 0.45, "Ta 5d": 0.57, "In 5s": 0.04, "In 5p": 0.24, "C 2p": 0.098}}, "structure": {"cell": {"a": 10.4, "b": 6.044, "c": 15.446, "beta": 103.74}, "sites": [["Y", "8f", 0.1162, 0.0716, 0.0936], ["Y", "8f", 0.2112, 0.0908, 0.4064], ["Ta", "8f", 0.0651, 0.4109, 0.9303], ["In", "4e", 0, 0.8625, 0.25], ["In", "8f", 0.1397, 0.4432, 0.2461], ["C", "4c", 0.25, 0.25, 0], ["C", "8f", 0.0726, 0.282, 0.4999]], "relaxed_in": "r²SCAN", "starting_structure": "a calculated one from the Open Quantum Materials Database"}, "ground_state": {"method": "r²SCAN", "program": "our DFT code", "energy_above_hull_meV_per_atom": 76, "magnetic_order": "none"}, "notes_on_the_results": {"notes": ["Part of Y 4d lies far down, among the s bands, which pull its lower mark down to −7.7 eV, and can pull its centre too, which comes out at −2.40 eV, so neither is given as a value.", "Part of Ta 5d lies far down, among the s bands, which pull its lower mark down to −7.3 eV, so that isn't given as a value.", "Part of In 5p lies far down, among the s bands, which pull its lower mark down to −6.2 eV, so that isn't given as a value.", "Within 1.5 eV of the Fermi level the density of states, per eV and atom and averaged over about 0.1 eV, is highest (0.97) at −0.90 eV. It stays above half of that from −1.18 to −0.53 eV. Within 1.5 eV of the Fermi level it is lowest (0.22) at −1.45 eV."]}, "run_times": {"this_property": ["Our DFT code, r²SCAN single point with density of states (24 atoms, 7×7×7 k-mesh, 13×13×13 k-mesh for the density of states): 6.9 min on 16 vCPUs (Intel Xeon)."]}}